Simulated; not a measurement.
{"formula": "TlMnPaSe4", "space_group": "P2_1/m", "property": "relaxed structure and formation energy", "method": {"name": "r²SCAN+rVV10", "program": "dft", "known_error": "On compounds of Pa to Cm in our tests, with or without rVV10, it missed over 50 measured formation enthalpies by 0.07 to 0.08 eV per atom and 147 volumes by 2.2% on average. Its competing phases and elements may have used any of our builds. Put on one zero, their energies agreed within 0.13 meV per atom in nine of ten, but about one magnetic run in fifty ended in another state."}, "notes": ["A learned potential took the relaxation's first steps, and DFT finished it. No distortion of lower symmetry was looked for, except any that an order of spins or orbitals brings, so the crystal may be unstable against one.", "The values with spin–orbit coupling rest on a further run, with no atom moved and the spins started along c. All the others leave it out. With Pa to Cm we haven't tested the coupling's effect on the formation energy against measurement, and it can differ much between functionals and between programs.", "The hull is built from a list of measured and predicted phases of these elements, in the same method. Most of those were relaxed by a learned potential and then loosely by DFT, which in a few left the potential's cell as it was.", "In our tests the cohesive energies of 22 transition metals missed by 0.4 eV per atom on average, and a compound carries its elements' errors in proportion.", "In our tests the cohesive energies of Th to Cm missed by up to 1 eV per atom.", "Without spin–orbit coupling, which lowers free atoms of Tl, Pb, Bi and Po, the cohesive energy is too high.", "A label such as Se1 counts that element's sites, in the structure's order.", "Our list of phases has no other structure of this formula, so none was compared.", "Few compounds of Pa have been made, so a missing competing phase is likelier than usual.", "Protactinium has no stable isotope, so this crystal is radioactive.", "Its gap is called direct or indirect in the zone of the magnetic cell, which is twice as large as the crystal's primitive cell and folds its bands.", "Without a U, the gap in r²SCAN+rVV10 of a compound with moments on an open d shell can be several times too narrow.", "With spin–orbit coupling a gap in r²SCAN+rVV10 is usually too narrow, so it needn't be nearer the real one than the gap without.", "r²SCAN+rVV10 can choose the wrong magnetic order, or give one to a crystal that really has none."], "caution": "Some of these results are doubtful; see the notes after them.", "structure": {"cell": {"a": 6.734, "b": 6.675, "c": 8.983, "beta": 110.42}, "sites": [["Tl", "2e", 0.253, 0.25, 0.4461], ["Mn", "2e", 0.7247, 0.25, 0.8167], ["Pa", "2e", 0.2677, 0.25, 0.9431], ["Se", "2e", 0.9404, 0.25, 0.6489], ["Se", "2e", 0.9657, 0.25, 0.0927], ["Se", "4f", 0.4635, 0.5162, 0.7914]], "relaxed_in": "r²SCAN+rVV10", "before_relaxation": {"source": "a calculated one from the Alexandria database", "space_group": "P2_1/m", "cell": {"a": 6.785, "b": 6.693, "c": 9.198, "beta": 109.04}, "sites": [["Tl", "2e", 0.2373, 0.25, 0.4444], ["Mn", "2e", 0.7298, 0.25, 0.828], ["Pa", "2e", 0.2692, 0.25, 0.9469], ["Se", "2e", 0.9448, 0.25, 0.663], ["Se", "2e", 0.9594, 0.25, 0.0925], ["Se", "4f", 0.4715, 0.5143, 0.7947]]}}, "values": {"formation_energy_eV_per_atom": -1.069, "energy_above_hull_meV_per_atom": 60, "cohesive_energy_eV_per_atom": 4.42, "band_gap_eV": 0.58, "gap_is_direct": false, "least_direct_gap_eV": 0.62, "density_g_per_cm3": 7.08, "volume_Å3_per_atom": 27.03, "magnetic_order": "antiferromagnetic", "kind_of_order_is_decided_in_this_method": true, "net_moment_μB_per_formula_unit": 0.0, "formation_energy_with_spin_orbit_eV_per_atom": -1.055, "band_gap_with_spin_orbit_eV": 0.44, "dimensions_of_bonding": 3, "is_polar": false, "nearest_neighbours_Å": {"Mn–Se": 2.43, "Pa–Se": 2.79, "Tl–Se": 3.09}, "neighbours": {"Tl": "8 Se at 3.09 to 3.67 Å and 1 Mn at 3.71 Å [1 more Se at 4.34 Å]", "Mn": "4 Se (1 at 2.43, 1 at 2.44 and 2 at 2.45 Å), 2 Pa at 3.43 and 3.63 Å and 1 Tl at 3.71 Å [MnSe₄ tetrahedron, angles 93 to 120°]", "Pa": "8 Se (6 at 2.79 to 2.90 and 2 at 3.66 Å) and 2 Mn at 3.43 and 3.63 Å", "Se1": "1 Mn at 2.43 Å, 1 Pa at 2.79 Å and 3 Tl (1 at 3.23 and 2 at 3.58 Å)", "Se2": "1 Mn at 2.44 Å, 3 Pa (1 at 2.80 and 2 at 3.66 Å) and 1 Tl at 3.09 Å", "Se3": "1 Mn at 2.45 Å, 2 Pa at 2.83 and 2.90 Å and 2 Tl at 3.42 and 3.67 Å"}, "lowest_mixture_of_other_formulas": [{"formula": "MnSe", "space_group": "P6_3/mmc", "share_of_atoms": 0.286, "formation_energy_eV_per_atom": -0.93, "structure_is_from": "the Materials Project"}, {"formula": "TlPa2Se5", "space_group": "I4/mcm", "share_of_atoms": 0.286, "formation_energy_eV_per_atom": -1.406, "structure_is_from": "Alexandria"}, {"formula": "Tl3PaSe4", "space_group": "Cmmm", "share_of_atoms": 0.286, "formation_energy_eV_per_atom": -0.936, "structure_is_from": "Alexandria"}, {"formula": "PaSe3", "space_group": "P2_1/m", "share_of_atoms": 0.143, "formation_energy_eV_per_atom": -1.356, "structure_is_by_analogy": true}], "energy_above_that_mixture_meV_per_atom": 60}, "notes_on_the_results": {"notes": ["Through its 8 Se, Tl shares faces with 2 Pa, edges with 4 Tl, 3 Mn and 2 Pa, and corners with 2 Tl, 2 Mn and 4 Pa. Through its 4 Se, Mn shares edges with 3 Tl and 4 Pa, and corners with 2 Tl. Through its 8 Se, Pa shares faces with 2 Tl, edges with 2 Tl, 4 Mn and 4 Pa, and corners with 4 Tl and 2 Pa.", "The formation energy is relative to hcp Tl, antiferromagnetic δ-Mn (lower in r²SCAN+rVV10 than its usual form), tetragonal Pa and trigonal Se.", "Spin–orbit coupling changes the gap by at most a third, and on average narrows the direct gaps by under a third of the least one, so the bands are taken not to be inverted by it. Its band edges weren't searched for again with spin–orbit coupling, so its gap with that may be too wide."]}, "run_times": {"relaxation_and_ground_state": ["The learned potential PET-OMat, first guess at the structure, which DFT may not use (14 atoms): 8 s on 4 vCPUs (Intel Xeon).", "r²SCAN+rVV10 single point (14 atoms, 24 k-points, spin-polarised): 33 s on 4 vCPUs (Intel Xeon).", "r²SCAN+rVV10 single point, 20 runs (spin-polarised): from 9 s (14 atoms, 36 k-points, light settings) to 43 s (28 atoms, 18 k-points, light settings) on 16 vCPUs (Intel Xeon), summing to 6.0 min.", "r²SCAN+rVV10 relaxation, 4 runs (spin-polarised): from 20 s (14 atoms, 120 k-points, 2 steps) to 64 s (28 atoms, 60 k-points, 6 steps) on 16 vCPUs (Intel Xeon), summing to 2.8 min.", "r²SCAN+rVV10 single point, 2 runs (spin-polarised, light settings): 20 s (14 atoms, 36 k-points) and 43 s (28 atoms, 18 k-points) on 16 vCPUs (Intel Xeon).", "r²SCAN+rVV10 single point with band energies, 3 runs (28 atoms, spin-polarised): from 22 s (18 k-points, bands at 12 k-points) to 1.8 min (60 k-points, bands at 89 k-points) on 16 vCPUs (Intel Xeon), summing to 3.0 min.", "r²SCAN+rVV10+SOC single point with band energies (28 atoms, 18 k-points, bands at 12 k-points): 1.8 min on 16 vCPUs (Intel Xeon).", "Together these used 3.9 vCPU-hours."]}}